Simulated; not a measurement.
{"subject": "Segregation of Mo in place of Ni to the (101) twin boundary of NiSi (MnP type)", "series": ["Guests in place of Ni at the (101) twin boundary of NiSi (MnP type), in which the guest changes", "Mo in place of Ni at the grain boundaries of NiSi (MnP type), in which the boundary changes"], "method": "Plane-wave PAW r²SCAN, at a cutoff of 480 eV, with no spin–orbit coupling, zero-point energy or entropy. The periodic cell has 224 sites and one guest for every 1.01 nm² of the boundary, 10.1 Å from its images. Its size is fixed, and its second boundary, whose atoms are held, is 13.3 Å away. The learned potential PET-MAD proposed forms at the boundary from 46 starts. r²SCAN relaxed 10 of those forms, mostly the likeliest to be lowest. The perfect crystal, in a cell of 96 sites, was searched likewise. Throughout, the perfect crystal included, the guest replaces one Ni atom. It may prefer another sort of site, which isn't compared here. The boundary has more symmetry than the whole cell, so some of the forms that were relaxed may be near copies. Only the lowest of any that match is listed. A guest beside a vacancy wasn't tried, and a large one may lie lower there. Relaxations ran to 0.015 eV/Å, looser than the program's default, on 4 k-points with a Gaussian smearing of 0.25 eV. Each energy is a single point on 21 k-points, at a smearing of 0.15 eV, with a search for lower electronic states, extrapolated to no smearing. In those the program solves a few k-points and interpolates to the rest, which isn't its default, and the search's trials take a coarser mesh. The other cells' meshes are about as dense. The other methods are such single points on r²SCAN's lowest structures, scaled to their own volume of NiSi: PBEsol (360 eV, lengths × 0.9978) and RPBE (360 eV, lengths × 1.0162). Neighbours are an element's atoms up to 1.25 times as far as its nearest. A segregation energy is a form's energy less that of the guest's lowest form in the perfect crystal, so a negative one means that the boundary binds it. Whether the guest would dissolve or precipitate isn't tested.", "known_errors": "In our tests on 6 cases in conducting compounds, twice the area moved the lowest segregation energy by 0.03 eV on average (3% of the mean size, and at most 0.05 eV), and the change in the work of separation by 0.02 eV on average (2% of the mean size, and at most 0.03 eV). Harder searches on other potentials found a form over 0.05 eV lower, in the bulk or at the boundary, in 1 of 20 random cases, and on the faces in 1 of 20. The wider cells were of NiAl, RuAl and TiN, the searches were in those, ZrN and TaN, and neither had a silicide or an antisite.", "lab_check": "Too few measurements could be compared to pass or fail our segregation energies in conducting compounds. Against the only one, a loosely measured free energy in NiAl, r²SCAN bound the guest too strongly, by 438% of the measured size.", "clean_boundary": {"method": "r²SCAN", "crystal": "MnP type", "disorientation_deg": 85.01, "energy_J_m2": 0.573, "excess_volume_A": 0.15, "work_of_separation_J_m2": 3.5, "roomiest_hole_radius_A": 2.06, "roomiest_hole_radius_in_the_bulk_A": 1.93, "repeat_in_coincidence_cells": 2, "found_by": "A search of 978 trials on interatomic potentials, ranked by the learned PET-MAD, varied the grains' slide, the boundary's number of atoms and its repeat, at the crystal's composition. r²SCAN relaxed the lowest candidates, and this is the lowest of those that ended soundly, or the simplest that ties with it."}, "doubts": ["Some of these results are doubtful; see the notes after them."], "in_the_perfect_crystal": [{"form": "in place of Ni", "r²SCAN": {"site_without_the_guest": {"neighbours": "6 Si at a mean 2.34 Å and 4 Ni at a mean 2.67 Å", "Voronoi_volume_A3": 11.5}, "guest_to_neighbours_A": {"Si": [2.35, 2.44, 2.45, 2.45, 2.45, 2.49], "Ni": [2.7, 2.7, 2.71, 2.78, 3.26, 3.26]}, "guest_Voronoi_volume_A3": 12.7, "largest_move_of_the_host_A": 0.15, "guest_Bader_charge_e": 0.14, "guest_Hirshfeld_moment_muB": 0.0}, "PBEsol": {"guest_Hirshfeld_moment_muB": 0.0}, "RPBE": {"guest_Hirshfeld_moment_muB": 0.0}}], "at_the_boundary": [{"form": "in place of Ni, 0.3 Å from the plane (the roomiest site)", "r²SCAN": {"site_without_the_guest": {"neighbours": "5 Si at a mean 2.34 Å and 5 Ni at a mean 2.67 Å", "Voronoi_volume_A3": 12.2}, "guest_off_that_site_A": 0.47, "guest_to_neighbours_A": {"Si": [2.37, 2.48, 2.52, 2.53, 2.82, 2.84], "Ni": [2.73, 2.74, 2.89, 2.89, 3.16, 3.17, 3.18, 3.19]}, "guest_Voronoi_volume_A3": 14.8, "largest_move_of_the_host_A": 0.89, "guest_Bader_charge_e": 0.45, "guest_Hirshfeld_moment_muB": 0.35, "segregation_energy_eV": -0.23}}, {"form": "in place of Ni, 1.8 Å from the plane", "r²SCAN": {"site_without_the_guest": {"neighbours": "6 Si at a mean 2.33 Å and 3 Ni at a mean 2.73 Å", "Voronoi_volume_A3": 11.8}, "guest_off_that_site_A": 0.41, "guest_to_neighbours_A": {"Si": [2.48, 2.48, 2.53, 2.53, 2.53, 2.59, 2.82], "Ni": [2.64, 2.65, 2.87, 3.29]}, "guest_Voronoi_volume_A3": 13.8, "largest_move_of_the_host_A": 0.49, "guest_Bader_charge_e": 0.28, "guest_Hirshfeld_moment_muB": 0.0, "segregation_energy_eV": -0.21}}, {"form": "in place of Ni, 1.7 Å from the plane", "r²SCAN": {"site_without_the_guest": {"neighbours": "6 Si at a mean 2.32 Å and 4 Ni at a mean 2.75 Å", "Voronoi_volume_A3": 11.7}, "guest_off_that_site_A": 0.32, "guest_to_neighbours_A": {"Si": [2.38, 2.44, 2.44, 2.45, 2.51, 2.55], "Ni": [2.52, 2.81, 2.82, 2.91]}, "guest_Voronoi_volume_A3": 13.5, "largest_move_of_the_host_A": 0.35, "guest_Bader_charge_e": 0.18, "guest_Hirshfeld_moment_muB": 0.0, "segregation_energy_eV": 0.21}}, {"form": "in place of Ni, 1.9 Å from the plane (the tightest site)", "r²SCAN": {"site_without_the_guest": {"neighbours": "6 Si at a mean 2.29 Å and 3 Ni at a mean 2.54 Å", "Voronoi_volume_A3": 10.8}, "guest_to_neighbours_A": {"Si": [2.36, 2.4, 2.4, 2.44, 2.5, 2.5], "Ni": [2.68, 2.68, 2.76, 3.12, 3.12, 3.18, 3.19]}, "guest_Voronoi_volume_A3": 12.9, "largest_move_of_the_host_A": 0.45, "guest_Bader_charge_e": 0.11, "guest_Hirshfeld_moment_muB": 0.0, "segregation_energy_eV": 0.84}}], "lowest_form": {"segregation_energy_eV": {"r²SCAN": -0.23}, "agreement": "In r²SCAN the boundary binds the guest."}, "cohesion": {"method": "The cell is parted at the weakest cut that was found for the clean boundary (others may be as weak) by 13 Å of vacuum, with a dipole correction, and relaxed. The change in the work of separation is the guest's energy on the faces less that in its lowest form at the boundary (Rice and Wang's measure), so a positive one strengthens it and a negative one embrittles it. This is ideal brittle parting, with no plasticity, and it matters only as far as the guest gathers there. r²SCAN relaxed 3 of the potential's forms on the faces.", "lab_check": "Too few measurements could be compared to pass or fail our changes to cohesion in conducting compounds. r²SCAN had the right sign for 0 of 2 guests that mechanical tests find to strengthen NiAl's boundaries, or for 2 of 2 with the guest left where the cut finds it. No other compound was checked.", "doubts": ["Some of these results are doubtful; see the notes after them."], "with_the_guest_in_its_lowest_form_on_or_just_under_either_face": {"form": "in place of Ni, 1.8 Å beneath the outermost plane of a face that ends in Ni and Si", "r²SCAN": {"site_without_the_guest": {"neighbours": "7 Si at a mean 2.43 Å and 5 Ni at a mean 3.06 Å", "Voronoi_volume_A3": 13.4}, "guest_off_that_site_A": 0.37, "guest_to_neighbours_A": {"Si": [2.45, 2.45, 2.54, 2.55, 2.55, 2.7, 2.85], "Ni": [2.99, 3.02, 3.02, 3.12, 3.12, 3.24, 3.24]}, "guest_Voronoi_volume_A3": 17.1, "largest_move_of_the_host_A": 0.61, "guest_Bader_charge_e": 0.31, "guest_Hirshfeld_moment_muB": 0.0, "change_in_work_function_eV": -0.07, "segregation_energy_eV": -1.49}, "PBEsol": {"guest_Hirshfeld_moment_muB": 0.0}, "RPBE": {"guest_Hirshfeld_moment_muB": 0.0}, "change_in_work_of_separation_eV_per_guest": {"r²SCAN": -1.26}, "at_this_coverage": {"r²SCAN": {"J_m2": -0.2, "percent_of_the_clean_work": -5.7}}, "agreement": "In r²SCAN it lowers the work of separation of the boundary."}, "with_the_guest_left_where_that_cut_finds_it": {"form": "in place of Ni, 0.6 Å beneath the outermost plane of a face that ends in Ni and Si, though open to the vacuum", "r²SCAN": {"site_without_the_guest": {"neighbours": "4 Si at a mean 2.27 Å and 4 Ni at a mean 2.64 Å"}, "guest_off_that_site_A": 0.63, "guest_to_neighbours_A": {"Si": [2.42, 2.44, 2.53, 2.69, 2.85], "Ni": [2.58, 2.76, 2.88, 2.99, 3.06]}, "largest_move_of_the_host_A": 1.15, "guest_Bader_charge_e": 0.44, "guest_Hirshfeld_moment_muB": 0.52, "change_in_work_function_eV": -0.33, "segregation_energy_eV": -1.0}, "PBEsol": {"guest_Hirshfeld_moment_muB": 0.0}, "RPBE": {"guest_Hirshfeld_moment_muB": 0.0}, "change_in_work_of_separation_eV_per_guest": {"r²SCAN": -0.77}, "at_this_coverage": {"r²SCAN": {"J_m2": -0.12, "percent_of_the_clean_work": -3.5}}, "agreement": "In r²SCAN it lowers the work of this parting, which isn't the easiest."}, "notes_on_the_results": {"doubts": ["So its faces are metastable, and the value of a guest that disturbs them is unsure by up to about 1.3 eV."]}}, "structure": {"about": "The lowest form at the boundary, relaxed in r²SCAN, in Å, from the guest outwards. The boundary is normal to z.", "cell": [[6.689, 7.559, 0.0], [-6.689, 7.559, 0.0], [0.0, 0.0, 26.658]], "atoms": "Mo 0.00 0.00 0.00; Si -0.01 0.31 2.35; Si -0.01 -0.07 -2.48; Si 1.76 1.79 -0.29; Si -1.77 1.79 -0.29; Ni -0.01 2.11 -1.74; Ni -0.01 -1.94 1.93; Si 1.62 -2.28 0.35; Si -1.64 -2.29 0.35; Ni 1.61 -1.61 -1.77; Ni -1.63 -1.61 -1.77; Ni 3.14 -0.28 -0.21; Ni 1.58 1.92 1.97; Ni -1.60 1.92 1.97; Ni -3.17 -0.27 -0.21; Ni 0.00 3.42 0.43; Si -0.01 -3.25 -1.66; Si 3.34 0.41 1.99; Si -3.37 0.41 1.99; Si 1.73 1.81 -3.16; Si -1.74 1.81 -3.16; Si 3.32 -0.14 -2.47; Ni 0.01 -4.12 0.50; Si -3.34 -0.13 -2.47; Ni 3.35 -1.90 1.85; Ni -3.36 -1.90 1.86; Ni -0.01 -0.70 4.31; Ni 3.49 2.04 -1.65; Ni -3.50 2.04 -1.66; Ni 1.65 -0.43 -4.03; Ni -1.67 -0.43 -4.03; Si 1.69 -2.19 3.43; Si -1.71 -2.19 3.44; Si -0.01 3.52 2.69; Si 1.69 0.91 4.06; Si -1.71 0.91 4.06; Si -0.01 4.38 -1.70; Ni 3.35 3.46 0.45; Ni -3.38 3.46 0.45; Si 3.27 -3.21 -1.71; Si 1.63 -2.70 -3.75; Si -3.29 -3.21 -1.71; Si -1.65 -2.70 -3.75; Si -0.01 -4.07 2.77; Ni -0.01 3.29 -3.94; Si 5.00 1.34 -0.06; Si -5.03 1.37 -0.08; Ni 3.35 -0.65 4.18; Ni -3.37 -0.66 4.18; Si -1.69 5.19 0.32; Si 3.29 3.46 2.70; Si 1.68 5.22 0.33; Si -3.31 3.46 2.70; Ni 4.96 -1.65 -1.77; Ni -4.98 -1.65 -1.77; Ni 1.65 3.18 4.27; Ni -1.66 3.18 4.27; Si -0.01 0.19 -5.59; Ni -0.01 -2.08 -5.37; Ni -0.02 -5.58 -1.59; Ni -0.01 -4.29 -3.95; Ni -0.01 1.58 5.65; Ni 1.68 1.76 -5.43; Ni -1.70 1.76 -5.43; Ni -0.02 5.68 1.83; Ni 1.66 -5.54 2.04; Ni -1.68 -5.54 2.04; Ni 3.40 3.28 -3.94; Ni -3.41 3.28 -3.94; Si 5.07 1.72 -3.20; Si -5.10 1.72 -3.20; Ni 1.68 -2.14 5.69; Ni -1.69 -2.14 5.69; Si 1.70 4.81 -3.76; Si -1.71 4.81 -3.76; Ni 1.70 -4.37 4.30; Ni -1.72 -4.37 4.30; Ni 5.00 -0.48 -4.04; Ni -5.02 -0.48 -4.03; Si 5.01 0.92 4.01; Si -5.03 0.92 4.01; Si 3.34 0.16 -5.57; Si -3.36 0.17 -5.57; Si -0.01 -0.64 6.53; Si 1.65 5.39 3.39; Si -1.67 5.39 3.40; Ni 3.32 -2.10 -5.36; Ni -3.34 -2.10 -5.36; Ni 3.33 1.58 5.61; Ni -3.35 1.58 5.61; Si -0.01 -3.72 5.82; Si -0.01 3.84 5.83; Si -0.01 3.24 -6.19; Ni 0.00 7.21 -0.23; Si 3.34 -0.62 6.45; Si -3.36 -0.62 6.45; Si -0.01 -7.13 1.94; Si 1.66 1.31 7.19; Si -1.68 1.31 7.19; Si 1.66 -2.38 -6.93; Si -1.67 -2.38 -6.93; Si -0.01 -4.30 -6.21; Ni 5.02 1.74 -5.44; Ni -5.05 1.74 -5.44; Ni -0.01 5.44 -5.35; Si 3.35 -3.71 5.83; Si -3.37 -3.71 5.83; Si 1.67 0.70 -7.53; Si -1.68 0.70 -7.53; Si -0.01 7.35 -2.47; Ni -0.01 -0.88 -7.71; Si 3.35 3.26 -6.20; Si -3.36 3.26 -6.20; Ni 1.66 5.43 5.66; Ni -1.68 5.43 5.67; Ni -0.01 6.92 4.18; Ni -0.01 -5.98 5.61; Ni 1.69 -0.89 8.04; Ni -1.71 -0.89 8.04; Ni 3.34 -0.89 -7.67; Ni -3.35 -0.89 -7.67; Ni -0.01 2.83 7.97; Ni 1.67 2.96 -7.76; Ni -1.69 2.96 -7.76; Si 1.67 -3.16 7.79; Si -1.68 -3.16 7.79; Si 1.66 5.17 -6.92; Si -1.68 5.17 -6.92; Si 5.01 1.32 7.17; Si -5.03 1.32 7.17; Ni 3.33 2.82 7.93; Ni -3.34 2.82 7.93; Si 5.02 0.69 -7.54; Si -5.03 0.69 -7.54; Si 1.66 4.41 7.78; Si -1.67 4.41 7.78; Ni -0.01 1.31 -9.07; Ni 1.67 -4.60 -7.77; Ni -1.68 -4.60 -7.77; Ni -0.01 -4.73 7.97; Si -0.01 -7.43 -5.59; Si -0.01 6.94 6.44; Ni 5.01 -0.88 8.01; Ni -5.03 -0.88 8.01; Si -0.01 -0.22 9.58; Ni 1.66 -2.40 -9.19; Ni -1.68 -2.40 -9.19; Ni -0.01 -2.51 9.33; Ni 1.66 1.34 9.45; Ni -1.68 1.34 9.45; Ni 3.34 1.34 -9.08; Ni -3.36 1.34 -9.08; Si -0.01 3.59 -9.33; Si -0.01 -0.90 -10.02; Si -0.01 -3.96 -9.33; Ni -0.01 6.66 -7.72; Si 3.35 -0.22 9.64; Si -3.36 -0.22 9.64; Ni 3.34 -2.47 9.33; Ni -3.36 -2.47 9.33; Si 3.34 -0.87 -9.90; Si -3.35 -0.87 -9.89; Si 3.33 3.59 -9.39; Si -3.35 3.59 -9.39; Ni -0.01 5.05 9.32; Si -0.01 2.85 10.27; Ni 1.66 5.16 -9.19; Ni -1.68 5.16 -9.19; Ni 5.01 1.35 9.44; Ni -5.03 1.35 9.44; Si 1.66 1.02 -10.62; Si -1.68 1.02 -10.62; Ni -0.01 -6.25 -9.08; Si 3.34 2.89 10.15; Si -3.35 2.89 10.15; Si -0.01 -4.71 10.27; Si 1.66 -2.77 10.87; Si -1.68 -2.76 10.87; Ni -0.01 2.53 -11.29; Ni -0.01 -1.25 11.55; Ni 1.79 -1.15 -11.50; Ni -1.81 -1.15 -11.50; Si 1.67 0.32 11.63; Si -1.69 0.31 11.63; Si 5.01 1.02 -10.62; Si -5.03 1.02 -10.62; Si 1.66 4.79 10.88; Si -1.68 4.79 10.88; Si 1.67 -3.46 -11.38; Si -1.69 -3.47 -11.38; Si -0.01 6.65 -10.02; Si -0.01 7.34 9.58; Ni 3.34 2.49 -11.42; Ni -3.35 2.49 -11.42; Ni 1.79 2.63 11.76; Ni -1.81 2.63 11.76; Si 1.67 4.09 -11.38; Si -1.69 4.09 -11.38; Ni 3.34 -1.29 11.68; Ni -3.35 -1.29 11.68; Ni -0.01 -5.03 -11.29; Ni 4.88 -1.15 -11.50; Ni -4.90 -1.15 -11.50; Si 5.00 0.31 11.63; Si -5.02 0.32 11.63; Ni 1.79 -4.93 11.76; Ni -1.81 -4.93 11.76; Si -0.01 -0.82 -12.90; Ni 1.40 1.10 -12.86; Ni -1.42 1.10 -12.86; Ni -0.01 6.31 11.55; Si 3.34 -0.16 -12.99; Si -3.35 -0.16 -12.99; Ni 1.40 -2.68 13.11; Ni -1.42 -2.68 13.11; Si -0.01 2.96 13.16; Si -0.01 -4.60 13.16; Ni 5.27 1.10 -12.86; Ni -5.29 1.10 -12.86; Ni 1.40 4.88 13.11; Ni -1.42 4.88 13.11; Si 3.34 3.62 13.25; Si -3.35 3.62 13.25; Si -0.01 6.74 -12.90"}, "notes_on_the_results": {"doubts": ["In PBEsol and RPBE, at the boundary, there's no value. Another form or spin state lies over 0.05 eV below r²SCAN's lowest there, in those methods."]}, "run_times": ["relaxations with the learned potential PET-MAD, which propose the guest's sites, 3 runs (96 to 224 atoms): 77 to 580 s each on 16 vCPUs (AMD EPYC, Intel Xeon).", "r²SCAN relaxation, 2 runs (96 atoms): 98 to 113 s each on 8 vCPUs (AMD EPYC).", "r²SCAN single point, with a search for lower electronic states, in the DFT code, 2 runs (96 atoms): 336 to 616 s each on 8 vCPUs (AMD EPYC, AMD EPYC 9755).", "PBEsol stresses of the perfect crystal, for its lattice, in the DFT code (8 atoms): 54 s on 16 vCPUs (AMD EPYC).", "PBEsol single point, with a search for lower electronic states, in the DFT code, 2 runs (96 atoms): 165 to 345 s each on 8 vCPUs (AMD EPYC, Intel Xeon).", "RPBE stresses of the perfect crystal, for its lattice, in the DFT code (8 atoms): 49 s on 16 vCPUs (AMD EPYC).", "RPBE single point, with a search for lower electronic states, in the DFT code, 2 runs (96 atoms): 156 to 621 s each on 8 vCPUs (AMD EPYC, Intel Xeon).", "r²SCAN relaxation (224 atoms): 14 s on one H200.", "r²SCAN relaxation, 14 runs (224 atoms): 304 to 791 s each on 16 vCPUs (AMD EPYC, Intel Xeon, Intel Xeon 6975P-C).", "r²SCAN single point, with a search for lower electronic states, in the DFT code, 2 runs (224 atoms): 51 to 81 s each on one H200.", "r²SCAN relaxation, 10 runs (224 atoms): 16 to 24 s each on one H100.", "r²SCAN single point, with a search for lower electronic states, in the DFT code, 8 runs (224 atoms): 58 to 120 s each on one H100.", "PBEsol single point, with a search for lower electronic states, in the DFT code, 5 runs (224 atoms): 28 to 48 s each on one H100.", "RPBE single point, with a search for lower electronic states, in the DFT code, 3 runs (224 atoms): 34 to 51 s each on one H100.", "RPBE single point, with a search for lower electronic states, in the DFT code, 2 runs (224 atoms): 33 to 40 s each on one H200."]}